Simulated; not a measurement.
{"material": "Nb(110) on LaInO₃(010) (orthorhombic perovskite structure)", "family": "metal films on ceramics with which they would react", "design": {"metal": "Nb(110)", "substrate": "LaInO3(010)"}, "interface": "Nb(110) on LaInO₃(010) (orthorhombic perovskite structure)", "metal_structure": "bcc", "model": "A clean film on a clean face, at 0 K. It is strained to a common cell with at least six of its atoms to a layer, and never to a smaller one or a multiple of that, even where the two lattices match, so it usually meets the face at many different sites. The work of adhesion is the work to part them, or twice the metal's surface energy if that is less. The contact angle follows from it by the Young–Dupré equation.", "method": "r²SCAN+rVV10 with PAW at 450 eV, in the DFT code. The learned potential PET-MAD searched for the face's reconstruction and the film's placing, and DFT relaxed the lowest that it found, with the ceramic's lower half held and the film's outer layers rigid. There is no dipole correction. The ceramic's surface energy is that of the lowest reconstruction that PET-MAD found in short searches of the face's smallest cell and of larger ones, by r²SCAN+rVV10, with its own PAW datasets and a smooth cutoff centred on 540 eV. It was relaxed on the slab's top, and the underside's share was taken off, so that the value is for a slab with it on both faces. A longer search might lower it. Each material's crystal, the ceramic's surface energy, the metal's and an insulator's band edges were calculated once beforehand, and aren't among this design's timed runs. The crystals and edges are from the DFT code, and a surface energy whose method isn't given above is from the DFT code.", "check_against_measurements": {"summary": "This method failed its check. On 45 pairs that would react, changes in the work of adhesion were 1.3 J/m² from those of liquid drops, mostly read at second hand, where 0.45 was allowed and predicting none gives 0.94. Under half of the large changes had the right sign. The drops' works were divided by 0.78, for temperature. A real drop lies on the products of its reaction, while this film lies on the unreacted crystal. The angle was not scored, and the height and any barrier are unchecked.", "properties": {}}, "warnings": ["This face is polar, so half of its outermost plane was moved to the slab's other side. A real one may be compensated otherwise.", "A barrier below about 1 eV may be no barrier at all, since r²SCAN's Fermi level stops near its own conduction edge, which lies up to 0.8 eV below HSE06's."], "caution": "Some of these results are doubtful; see the notes after them.", "work_of_adhesion_J_per_m2": null, "work_to_part_J_per_m2": null, "work_to_part_before_sides_relax_J_per_m2": null, "work_to_part_by_PET_MAD_J_per_m2": null, "given_back_as_sides_relax_J_per_m2": null, "contact_angle_degrees": null, "metal_surface_energy_J_per_m2": 2.48, "ceramic_surface_energy_mean_of_both_faces_J_per_m2": 1.62, "first_layer_above_highest_ceramic_atom_angstrom": 1.31, "first_layer_to_nearest_ceramic_atom": {"Nb–In": {"least_angstrom": 2.68, "mean_angstrom": 3.14, "film_atoms": 9, "film_atoms_near_the_least": 5, "near_means_within_angstrom": 0.35}, "Nb–O": {"least_angstrom": 2.08, "mean_angstrom": 2.46, "film_atoms": 9, "film_atoms_near_the_least": 7, "near_means_within_angstrom": 0.35}, "Nb–La": {"least_angstrom": 3.81, "mean_angstrom": 4.18, "film_atoms": 9, "film_atoms_near_the_least": 4, "near_means_within_angstrom": 0.35}}, "in_the_top_angstrom_of_a_cell_of_the_bare_face": "1 In and 2 O, for the reconstruction under the film", "area_angstrom2": 67.9, "film_principal_strains": [0.026, -0.043], "angle_as_laid_between_film_shortest_in_plane_bond_and_face_shortest_repeat_degrees": 46.1, "k_mesh": [3, 3, 1], "electron_barrier_with_HSE06_edges_eV": 0.75, "ceramic_HSE06_gap_on_its_mesh_eV": 4.39, "barrier_range_over_the_middle_atoms_eV": 0.62, "barrier_definition": "The bulk's HSE06 conduction edge, lined up on the electrostatic potential at the slab's middle atoms, less the slab's r²SCAN+rVV10 Fermi level. The range is the span of those atoms' line-ups. That span is between single sites of a thin, relaxed slab, and isn't the mean's error. In 173 test designs the innermost atoms alone moved the mean by at most about 0.25 eV.", "bulk_HSE06_and_r2SCAN_edges_seconds_on_16_CPUs": 162, "crystals": ["LaInO₃ is indexed in Pnma, with a = 5.934 Å, b = 8.219 Å, c = 5.718 Å, as DFT relaxed it. It started from the Crystallography Open Database's entry 2013696, which PET-MAD relaxed first."], "structure_relaxed_by_PET_MAD": {"cell_angstrom": [[5.718, 5.934, 0.0], [-5.718, 5.934, 0.0], [0.0, 0.0, 28.453]], "elements": ["In", "In", "O", "O", "O", "O", "La", "La", "La", "La", "O", "O", "O", "O", "O", "O", "O", "O", "In", "In", "In", "In", "O", "O", "O", "O", "La", "La", "La", "La", "O", "O", "O", "O", "O", "O", "O", "O", "In", "In", "Nb", "Nb", "Nb", "Nb", "Nb", "Nb", "Nb", "Nb", "Nb", "Nb", "Nb", "Nb", "Nb", "Nb", "Nb", "Nb", "Nb", "Nb", "Nb", "Nb", "Nb", "Nb", "Nb", "Nb", "Nb", "Nb", "Nb", "Nb", "Nb", "Nb", "Nb", "Nb", "Nb", "Nb", "Nb", "Nb"], "positions_angstrom": [[3.535, 3.73, 5.789], [-2.183, 3.73, 5.789], [-2.597, 8.63, 7.614], [3.12, 8.63, 7.614], [2.039, 4.928, 6.156], [-3.679, 4.928, 6.156], [-2.805, 6.284, 7.884], [2.913, 6.284, 7.884], [0.484, 3.444, 7.538], [0.484, 9.379, 7.538], [-0.464, 8.86, 5.5], [-0.464, 2.926, 5.5], [5.035, 5.474, 7.747], [-0.682, 5.474, 7.747], [1.74, 4.758, 9.297], [-3.978, 4.758, 9.297], [1.119, 1.79, 9.297], [1.119, 7.725, 9.297], [2.976, 2.988, 9.797], [-2.905, 2.976, 9.804], [0.028, -0.058, 9.753], [-0.021, 5.971, 9.758], [-1.744, 7.112, 10.427], [4.006, 7.134, 10.242], [-1.091, 10.112, 10.548], [-1.234, 4.218, 10.383], [3.072, 5.629, 11.849], [-2.663, 5.321, 12.089], [-0.087, 8.507, 12.076], [0.138, 2.718, 11.493], [2.272, 3.423, 11.815], [2.031, 9.176, 11.804], [-5.057, 6.216, 11.808], [0.581, 6.137, 11.887], [-0.578, 9.352, 14.401], [-1.186, 3.923, 13.395], [-1.786, 6.683, 14.525], [3.977, 6.152, 13.983], [6.239, 6.559, 13.853], [0.671, 5.095, 13.764], [4.245, 9.61, 15.419], [2.993, 7.023, 15.596], [7.445, 10.401, 16.185], [2.478, 11.696, 15.78], [1.084, 9.133, 15.692], [5.492, 12.463, 16.027], [6.241, 7.897, 16.213], [-0.878, 11.034, 15.826], [3.675, 14.413, 15.728], [5.819, 10.108, 18.292], [4.545, 7.45, 18.194], [3.376, 4.83, 18.249], [3.946, 12.053, 18.195], [2.678, 9.441, 18.138], [1.446, 6.853, 18.258], [2.107, 14.043, 18.307], [0.791, 11.383, 18.21], [-0.454, 8.778, 18.175], [4.286, 9.772, 20.623], [3.015, 7.134, 20.623], [7.462, 10.431, 20.623], [2.38, 11.75, 20.623], [1.109, 9.112, 20.623], [5.556, 12.409, 20.623], [6.192, 7.793, 20.623], [-0.797, 11.09, 20.623], [3.65, 14.387, 20.623], [5.874, 10.101, 22.953], [4.603, 7.464, 22.953], [3.333, 4.826, 22.953], [3.968, 12.079, 22.953], [2.698, 9.442, 22.953], [1.427, 6.804, 22.953], [2.062, 14.057, 22.953], [0.792, 11.42, 22.953], [-0.479, 8.782, 22.953]]}, "structure_relaxed_by_DFT": {"cell_angstrom": [[5.718, 5.934, 0.0], [-5.718, 5.934, 0.0], [0.0, 0.0, 28.453]], "elements": ["In", "In", "O", "O", "O", "O", "La", "La", "La", "La", "O", "O", "O", "O", "O", "O", "O", "O", "In", "In", "In", "In", "O", "O", "O", "O", "La", "La", "La", "La", "O", "O", "O", "O", "O", "O", "O", "O", "In", "In", "Nb", "Nb", "Nb", "Nb", "Nb", "Nb", "Nb", "Nb", "Nb", "Nb", "Nb", "Nb", "Nb", "Nb", "Nb", "Nb", "Nb", "Nb", "Nb", "Nb", "Nb", "Nb", "Nb", "Nb", "Nb", "Nb", "Nb", "Nb", "Nb", "Nb", "Nb", "Nb", "Nb", "Nb", "Nb", "Nb"], "positions_angstrom": [[3.535, 3.73, 5.789], [-2.183, 3.73, 5.789], [-2.597, 8.63, 7.614], [3.12, 8.63, 7.614], [2.039, 4.928, 6.156], [-3.679, 4.928, 6.156], [-2.805, 6.284, 7.884], [2.913, 6.284, 7.884], [0.484, 3.444, 7.538], [0.484, 9.379, 7.538], [-0.464, 8.86, 5.5], [-0.464, 2.926, 5.5], [5.035, 5.474, 7.747], [-0.682, 5.474, 7.747], [1.74, 4.758, 9.297], [-3.978, 4.758, 9.297], [1.119, 1.79, 9.297], [1.119, 7.725, 9.297], [2.943, 2.974, 9.827], [-2.888, 2.978, 9.808], [0.029, -0.053, 9.759], [-0.012, 5.966, 9.761], [-1.77, 7.087, 10.37], [3.989, 7.11, 10.238], [-1.1, 10.105, 10.548], [-1.187, 4.183, 10.364], [3.026, 5.619, 11.851], [-2.604, 5.374, 12.047], [-0.022, 8.553, 12.089], [0.087, 2.671, 11.618], [2.22, 3.406, 11.801], [2.071, 9.199, 11.787], [-4.982, 6.226, 11.758], [0.563, 6.186, 11.858], [-0.642, 9.39, 14.4], [-1.185, 3.936, 13.386], [-1.784, 6.671, 14.494], [3.99, 6.248, 13.917], [6.257, 6.287, 13.812], [0.624, 5.138, 13.739], [4.229, 9.635, 15.428], [2.915, 7.046, 15.573], [7.388, 10.424, 16.119], [2.443, 11.718, 15.779], [1.011, 9.169, 15.716], [5.477, 12.506, 15.972], [6.178, 7.874, 16.084], [-0.985, 11.06, 15.822], [3.624, 14.429, 15.726], [5.764, 10.115, 18.233], [4.492, 7.48, 18.147], [3.286, 4.837, 18.223], [3.907, 12.089, 18.192], [2.635, 9.458, 18.115], [1.39, 6.847, 18.212], [2.009, 14.057, 18.226], [0.74, 11.424, 18.168], [-0.515, 8.808, 18.164], [4.234, 9.782, 20.547], [2.964, 7.145, 20.547], [7.411, 10.442, 20.547], [2.328, 11.76, 20.547], [1.058, 9.123, 20.547], [5.505, 12.42, 20.547], [6.14, 7.804, 20.547], [-0.848, 11.101, 20.547], [3.599, 14.398, 20.547], [5.822, 10.112, 22.877], [4.552, 7.474, 22.877], [3.281, 4.837, 22.877], [3.916, 12.09, 22.877], [2.646, 9.453, 22.877], [1.375, 6.815, 22.877], [2.01, 14.068, 22.877], [0.74, 11.431, 22.877], [-0.531, 8.793, 22.877]]}, "notes_on_the_results": {"warnings": ["This interface has reacted: the film has pulled 1 O out of place, breaking each one's shortest bond to the ceramic.", "The ceramic's top, from which the height is taken, is at its highest O, and 0.52 Å above the bare face's. Of the atoms in its outer 1 Å, 3 of 4 O have risen by 0.42 to 1.11 Å and 1 of 4 O has sunk by 0.59 Å. The rest have kept their heights within 0.1 Å.", "The film wasn't laid on the reconstruction whose surface energy is given, but on a costlier one. On the lower one its height, its structure and any barrier could differ a good deal.", "By PET-MAD's energies of known phases, these two would react, by 0.38 eV an atom. This is their contact before any new phase has grown."], "why_null": "Values of work_of_adhesion_J_per_m2, work_to_part_J_per_m2, work_to_part_before_sides_relax_J_per_m2, work_to_part_by_PET_MAD_J_per_m2, given_back_as_sides_relax_J_per_m2 and contact_angle_degrees that aren't known to be sound are left out."}, "run_times": ["search of a film's placings with PET-MAD (76 atoms): 82 s on 16 vCPUs (AMD EPYC).", "r²SCAN+rVV10 relaxation of a slab, 6 runs (36 to 76 atoms): 44 to 1,290 s each on 16 vCPUs (AMD EPYC, Intel Xeon).", "r²SCAN+rVV10 levels of a slab (76 atoms): 39 s on 16 vCPUs (Intel Xeon)."]}